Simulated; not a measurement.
{"formula": "Sc2FeRu4RhB2", "space_group": "P4/mbm", "property": "Mössbauer parameters", "of": {"nucleus": "99Ru"}, "method": {"name": "r²SCAN", "program": "dft", "known_error": "In our tests its isomer shifts missed 11 measured ones by 0.06 mm/s on average, of a range of 1.9."}, "notes": ["The parameters are for atoms at rest. Velocities are for the γ ray of 89.4 keV. The coupling is eQVzz, for the excited level's tabulated quadrupole moment Q of +231 mb (Stone, IAEA, INDC(NDS)-0833, 2021).", "The hyperfine field rests on the calculated magnetic order, leaves out its orbital and dipolar parts, which can be as large, and isn't given as a value. In our tests on two oxides, with parallel spins, it was 0.9 and 2.9 times the measured one.", "The isomer shift is against Ru metal, from the density at the nucleus by a straight line that is fitted to the measured shifts of 11 sites. Four of those are complex ions, which we calculated in salts of our own choice. We haven't compared this nucleus's calculated couplings with measured ones.", "The gradients are those of the magnetic state, whose order, uneven filling of the orbitals or slight distortion can give a site a gradient or an asymmetry that the structure's symmetry forbids.", "The remaining notes are on the crystal's structure and ground state.", "r²SCAN puts the magnetic metals Cr, Fe and Co too low in energy beside many of their compounds, so one that has been made can seem unstable, most of all where that element is among its competing phases.", "r²SCAN can give a metal moments that are too large, or that the real one lacks, and can choose the wrong order."], "structure": {"cell": {"a": 9.27, "c": 3.012}, "sites": [["Sc", "4g", 0.1762, 0.6762, 0], ["Fe", "2a", 0, 0, 0], ["Ru", "8j", 0.0702, 0.2142, 0.5], ["Rh", "2c", 0, 0.5, 0.5], ["B", "4g", 0.3724, 0.8724, 0]], "relaxed_in": "r²SCAN", "starting_structure": "a calculated one from the Materials Project"}, "values": {"sites": {"Ru": {"isomer_shift_mm_per_s": -0.16, "quadrupole_coupling_mm_per_s": 0.29, "Vzz_1e21_V_per_m2": 3.7, "asymmetry": 0.14, "Vzz_axis": "at right angles to c", "contact_hyperfine_field_T": null}}}, "ground_state": {"method": "r²SCAN", "program": "dft", "energy_above_hull_meV_per_atom": 23, "magnetic_order": "antiferromagnetic"}, "notes_on_the_results": {"notes": ["At Ru the calculation gives a contact hyperfine field of size 14.1 T.", "By Löwdin's projections, Ru's d orbitals hold 7.38 electrons, and dxy + dx²−y² − (dxz + dyz)/2 − dz² is −0.24, with z along the axis of Vzz. These counts move charge from anions to cations, so they compare only between sites with like neighbours, and to about 0.03 electron. A positive imbalance makes Vzz more positive, but uneven p orbitals, which aren't counted, often outweigh it."]}, "run_times": {"this_property": ["r²SCAN single point with electric field gradients, 2 runs (20 atoms, spin-polarised): 56 s (352 k-points) and 1.8 min (700 k-points) on 16 vCPUs (Intel Xeon).", "r²SCAN single point (20 atoms, 352 k-points, spin-polarised): 1.8 min on 16 vCPUs (Intel Xeon).", "Together these used 73 vCPU-minutes."]}}